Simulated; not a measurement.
{"formula": "MgIn5Ga2", "space_group": "I4/mmm", "property": "electric field gradients and quadrupole couplings", "method": {"name": "r²SCAN", "program": "dft", "known_error": "In our tests on 74 crystals, 83 quadrupole couplings of various elements lay typically 10% from the measured ones, and within 25% four times in five, though small ones can be far off."}, "notes": ["The gradients are for atoms at rest. Vzz is the tensor's principal value of largest size. A coupling is the size of eQVzz/h, for the isotope's tabulated quadrupole moment Q (Stone, IAEA, INDC(NDS)-0833, 2021). A site's number counts its element's sites in the structure's order.", "Spin–orbit coupling is left out, which can move the gradients at and beside In. In our tests it moved some heavy elements' by next to nothing, and Bi's in Bi₂Se₃ by over half.", "At Mg, In1 and In2, a coarser mesh of k-points may change the gradient by up to a quarter, or by 0.04 × 10²¹ V/m² where it is small."], "caution": "Some of these results are doubtful; see the notes after them.", "values": {"sites": {"Mg": {"Vzz_1e21_V_per_m2": -0.57, "asymmetry": 0.0, "isotope": "25Mg", "quadrupole_coupling_size_MHz": 2.74, "highest_NQR_line_MHz": 0.822}, "In1": {"Vzz_1e21_V_per_m2": -7.22, "asymmetry": 0.0, "isotope": "115In", "quadrupole_coupling_size_MHz": 135, "highest_NQR_line_MHz": 22.5}, "In2": {"Vzz_1e21_V_per_m2": -5.19, "asymmetry": 0.98, "isotope": "115In", "quadrupole_coupling_size_MHz": 96.9, "highest_NQR_line_MHz": 14.8}, "Ga": {"Vzz_1e21_V_per_m2": -1.05, "asymmetry": 0.14, "Vzz_axis": "along c (towards a neighbouring Ga)", "isotope": "69Ga", "quadrupole_coupling_size_MHz": 4.35, "highest_NQR_line_MHz": 2.18}}}, "structure": {"cell": {"a": 7.872, "c": 6.149}, "sites": [["Mg", "2a", 0, 0, 0], ["In", "2b", 0, 0, 0.5], ["In", "8f", 0.25, 0.25, 0.25], ["Ga", "4c", 0, 0.5, 0]], "relaxed_in": "r²SCAN", "starting_structure": "a calculated one from the Alexandria database"}, "ground_state": {"method": "r²SCAN", "program": "dft", "energy_above_hull_meV_per_atom": 114, "magnetic_order": "none"}, "notes_on_the_results": {"notes": ["At Ga, a coarser mesh of k-points changes the gradient by 22%.", "By Löwdin's projections, Ga's p orbital along the axis of Vzz holds 0.59 electrons, and the two across it 0.57 each on average. These counts move charge from anions to cations, so they compare only between sites with like neighbours, and to about 0.03 electron. In our tests an imbalance of under 0.2 electron followed the gradient poorly.", "Where the asymmetry is near 1, Vzz's sign and axis say little.", "The remaining notes are on the crystal's structure and ground state.", "The crystal's relaxation moved far from the starting structure."]}, "run_times": {"this_property": ["r²SCAN single point with electric field gradients, 2 runs (8 atoms): 9 s (11×11×11 k-mesh) and 18 s (14×14×14 k-mesh) on 16 vCPUs (AMD EPYC).", "r²SCAN single point (8 atoms, 8×8×8 k-mesh): 19 s on 4 vCPUs (AMD EPYC).", "Together these used 8.5 vCPU-minutes."]}}